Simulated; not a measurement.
{"formula": "CoVS2", "space_group": "Pnma", "property": "Bader charges", "method": {"name": "r²SCAN, with Bader's analysis of the density", "program": "our DFT code", "known_error": "In our tests on over 100 crystals, our DFT code's and VASP's mean charges of an element differed by 0.01 e in the median, and by about 0.3 e at most, in perchlorates, where our DFT code's match a calculation with all the electrons."}, "notes": ["Sites are numbered by element in the order of the structure's list, and are given only where an element's atoms differ by 0.05 e or more.", "A Bader charge is not an oxidation state: in a salt it's usually smaller, and in an alloy it also counts how the atoms share the space.", "Our own script averages the atoms' charges, and gives any maximum of the density on a bond between two like atoms of a non-metal or metalloid to those atoms.", "Electrons between the atoms, as in an electride, count as an atom's unless the density has a maximum there.", "The remaining notes are on the crystal's structure and ground state.", "Without a U, r²SCAN can turn an insulating sulfide or selenide with moments into a metal, as r²SCAN did GaV₄S₈ in our tests, though most such metals had no gap in HSE06 either.", "r²SCAN can give a metal moments that are too large, or that the real one lacks, and can choose the wrong order.", "r²SCAN puts the magnetic metals Cr, Fe and Co too low in energy beside many of their compounds, so this crystal's energy above the hull may be too high."], "structure": {"cell": {"a": 5.848, "b": 3.311, "c": 12.701}, "sites": [["Co", "4c", 0.1207, 0.25, 0.1413], ["V", "4c", 0.2482, 0.25, 0.9347], ["S", "4c", 0.1674, 0.25, 0.5745], ["S", "4c", 0.2701, 0.25, 0.3064]], "relaxed_in": "r²SCAN", "starting_structure": "a calculated one from the Alexandria database"}, "values": {"mean_charges_e": {"Co": 0.51, "V": 1.38, "S": -0.94}, "charges_of_unlike_sites_e": {"S1": -1.0, "S2": -0.89}, "mean_basin_volumes_Å3": {"Co": 12.0, "V": 10.2, "S": 19.6}}, "ground_state": {"method": "r²SCAN", "program": "our DFT code", "energy_above_hull_meV_per_atom": 172, "magnetic_order": "ferrimagnetic"}, "run_times": {"this_property": ["Our DFT code, r²SCAN single point with Bader charges (16 atoms, 360 k-points, spin-polarised): 45 s on 16 vCPUs (AMD EPYC)."]}}